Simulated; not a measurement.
{"formula": "Cs3Sm(PO4)2", "space_group": "P-3m1", "property": "relaxed structure and formation energy", "method": {"name": "r²SCAN", "program": "our DFT code", "known_error": "On compounds of trivalent lanthanides with 4f in the core in our tests, it missed measured volumes by 1.5% and five formation enthalpies by 0.1 eV per atom on average. Its competing phases and elements may have used any of our builds. Put on one zero, their energies agreed within 0.13 meV per atom in nine of ten, but about one magnetic run in fifty ended in another state."}, "notes": ["A learned potential took the relaxation's first steps, and DFT finished it. No distortion of lower symmetry was looked for, except any that an order of spins or orbitals brings, so the crystal may be unstable against one.", "The hull is built from a list of measured and predicted phases of these elements, in the same method. Most of those were relaxed by a learned potential and then loosely by DFT, which in a few left the potential's cell as it was.", "A label such as Cs1 counts that element's sites, in the structure's order.", "The formation energy is relative to bcc Cs, rhombohedral Sm, black P (measured enthalpies usually start from red P or else from white P, which lies higher) and O₂ molecules.", "Our list of phases has no other structure of this formula, so none was compared.", "Sm is calculated as trivalent, with its 4f electrons held in the core, so their moment and levels are left out. Its PAW file is pslibrary's, regenerated with an added f projector that was set by agreement with VASP.", "Holding 4f in the core leaves false steps in formation energy from one lanthanide to the next. In our tests against measurement, and relative to La₂O₃, the sesquioxides in plain r²SCAN are bound too weakly by 0.4 eV for each Pr, 0.25 for Nd and 0.1 for Sm, and too strongly by up to 0.1 for Tb to Er and 0.2 for Tm. Gd's and Lu's, with 4f in the valence, are 0.15 and 0.2 too weak on that scale. The steps are smaller in alloys. The energy above the hull mostly cancels these steps. A frozen 4f shell overstates the lanthanides' contraction. In our r²SCAN tests against measured cells, insulators' volumes were typically 2% too large with Pr or Nd and 1 to 2% too small with Dy to Tm, against 0.5% too large with Y, La or Lu. Sm's empty 4f level may really lie below the conduction band, and narrow the gap.", "The gap in r²SCAN is usually too narrow, unless a real 4f level lies inside it."], "structure": {"cell": {"a": 5.847, "c": 8.605}, "sites": [["Cs", "1a", 0, 0, 0], ["Cs", "2d", "1/3", "2/3", 0.2308], ["Sm", "1b", 0, 0, 0.5], ["P", "2d", "1/3", "2/3", 0.7136], ["O", "2d", "1/3", "2/3", 0.8907], ["O", "6i", 0.189, 0.811, 0.6525]], "relaxed_in": "r²SCAN", "before_relaxation": {"source": "a calculated one from the Alexandria database", "space_group": "P-3m1", "cell": {"a": 5.891, "c": 8.74}, "sites": [["Cs", "1a", 0, 0, 0], ["Cs", "2d", "1/3", "2/3", 0.229], ["Sm", "1b", 0, 0, 0.5], ["P", "2d", "1/3", "2/3", 0.7123], ["O", "2d", "1/3", "2/3", 0.8884], ["O", "6i", 0.1887, 0.8113, 0.6516]]}}, "values": {"formation_energy_eV_per_atom": -2.769, "energy_above_hull_meV_per_atom": 0, "band_gap_eV": 5.41, "gap_is_direct": false, "least_direct_gap_eV": 5.53, "density_g_per_cm3": 4.82, "volume_Å3_per_atom": 18.2, "magnetic_order_without_4f_moments": "none", "dimensions_of_bonding": 3, "is_polar": false, "nearest_neighbours_Å": {"P–O": 1.52, "Sm–O": 2.32, "Cs–O": 2.93}, "neighbours": {"Cs1": "12 O (6 at 3.50 and 6 at 3.55 Å)", "Cs2": "7 O (1 at 2.93 and 6 at 3.10 Å) [3 more O at 3.53 Å]", "Sm": "6 O at 2.32 Å [SmO₆ octahedron]", "P": "4 O (1 at 1.52 and 3 at 1.55 Å)", "O1": "1 P at 1.52 Å and 7 Cs (1 at 2.93, 3 at 3.50 and 3 at 3.53 Å)", "O2": "1 P at 1.55 Å, 1 Sm at 2.32 Å and 3 Cs (2 at 3.10 and 1 at 3.55 Å)"}, "shortest_distances_of_other_pairs_Å": {"Cs–P": 3.41, "Cs–Cs": 3.92}, "lowest_mixture_of_other_formulas": [{"formula": "Cs3PO4", "space_group": "Pnma", "share_of_atoms": 0.571, "formation_energy_eV_per_atom": -2.348, "structure_is_from": "the Materials Project"}, {"formula": "SmPO4", "space_group": "P2_1/c", "share_of_atoms": 0.429, "formation_energy_eV_per_atom": -3.272, "structure_is_from": "the Materials Project"}], "energy_above_that_mixture_meV_per_atom": -25}, "notes_on_the_results": {"notes": ["Through its 6 O, Sm shares corners with 6 P. Through its 4 O, P shares corners with 3 Sm. That count leaves out Cs.", "The relaxed crystal is itself among the listed phases, one from Alexandria.", "No moments survive from a start with parallel spins.", "The band gap is indirect, from A to Γ. The least direct gap lies at Γ."]}, "run_times": {"relaxation_and_ground_state": ["The learned potential PET-OMat, first guess at the structure, which DFT may not use (14 atoms): 9 s on 4 vCPUs (AMD EPYC).", "Our DFT code, r²SCAN single point, 2 runs (14 atoms): 17 s (48 k-points, spin-polarised) and 36 s (240 k-points) on 4 vCPUs (Intel Xeon).", "Our DFT code, r²SCAN relaxation (14 atoms, 48 k-points, 5 steps): 14 s on 4 vCPUs (Intel Xeon).", "Our DFT code, r²SCAN single point with band energies, 3 runs (14 atoms, 36 k-points): from 14 s (bands at 46 k-points) to 15 s (bands at 12 k-points) on 4 vCPUs (Intel Xeon), summing to 43 s.", "Together these used 7.9 vCPU-minutes."]}}